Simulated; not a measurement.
{"formula": "Ni2Se3", "space_group": "P-31c", "property": "relaxed structure and formation energy", "method": {"name": "r²SCAN", "program": "dft", "known_error": "On magnetic metals in our tests, it missed measured formation enthalpies by 0.08 eV per atom and volumes by 2% on average. Its competing phases and elements may have used any of our builds. Put on one zero, their energies agreed within 0.13 meV per atom in nine of ten, but about one magnetic run in fifty ended in another state."}, "notes": ["A learned potential took the relaxation's first steps, and DFT finished it. No distortion of lower symmetry was looked for, except any that an order of spins or orbitals brings, so the crystal may be unstable against one.", "The hull is built from a list of measured and predicted phases of these elements, in the same method. Most of those were relaxed by a learned potential and then loosely by DFT, which in a few left the potential's cell as it was.", "In our tests the cohesive energies of 22 transition metals missed by 0.4 eV per atom on average, and a compound carries its elements' errors in proportion.", "The states at the Fermi level are averaged over about 0.1 eV.", "A label such as Ni1 counts that element's sites, in the structure's order.", "The formation energy is relative to ferromagnetic fcc Ni and trigonal Se.", "Our list of phases has no other structure of this formula, so none was compared.", "Without a U, r²SCAN can turn an insulating sulfide or selenide with moments into a metal, as r²SCAN did GaV₄S₈ in our tests, though most such metals had no gap in HSE06 either.", "r²SCAN can give a metal moments that are too large, or that the real one lacks, and can choose the wrong order."], "structure": {"cell": {"a": 6.214, "c": 10.523}, "sites": [["Ni", "2b", 0, 0, 0], ["Ni", "2c", "1/3", "2/3", 0.25], ["Ni", "4f", "1/3", "2/3", 0.5076], ["Se", "12i", 0.0051, 0.3357, 0.1194]], "relaxed_in": "r²SCAN", "before_relaxation": {"source": "a calculated one from the Open Quantum Materials Database", "space_group": "P-31c", "cell": {"a": 6.265, "c": 10.28}, "sites": [["Ni", "2b", 0, 0, 0], ["Ni", "2c", "1/3", "2/3", 0.25], ["Ni", "4f", "1/3", "2/3", 0.507], ["Se", "12i", 0.002, 0.332, 0.1209]]}}, "values": {"formation_energy_eV_per_atom": -0.322, "energy_above_hull_meV_per_atom": 34, "cohesive_energy_eV_per_atom": 3.7, "band_gap_eV": 0.0, "states_at_fermi_level_per_eV_per_atom": 0.43, "unenhanced_sommerfeld_coefficient_mJ_per_K2_per_mol_of_atoms": 1.01, "density_g_per_cm3": 6.69, "volume_Å3_per_atom": 17.6, "magnetic_order": "ferrimagnetic", "kind_of_order_is_decided_in_this_method": true, "net_moment_μB_per_formula_unit": 0.3, "dimensions_of_bonding": 3, "is_polar": false, "nearest_neighbours_Å": {"Ni–Se": 2.4}, "neighbours": {"Ni1": "6 Se at 2.42 Å [NiSe₆ octahedron, angles 84 to 96°]", "Ni2": "6 Se at 2.47 Å and 2 Ni at 2.71 Å [NiSe₆ octahedron]", "Ni3": "6 Se (3 at 2.40 and 3 at 2.45 Å) and 1 Ni at 2.71 Å [NiSe₆ octahedron, angles 84 to 98°]", "Se": "4 Ni at 2.40 to 2.47 Å"}, "lowest_mixture_of_other_formulas": [{"formula": "Ni3Se4", "space_group": "Fd-3m", "share_of_atoms": 0.7, "formation_energy_eV_per_atom": -0.368, "structure_is_from": "the Materials Project"}, {"formula": "NiSe2", "space_group": "Pa-3", "share_of_atoms": 0.3, "formation_energy_eV_per_atom": -0.325, "structure_is_from": "the Materials Project"}], "energy_above_that_mixture_meV_per_atom": 34}, "notes_on_the_results": {"notes": ["Through its 6 Se, Ni1 shares edges with 6 Ni, and corners with 6 Ni (Ni–Se–Ni 131°). Through its 6 Se, Ni2 shares faces with 2 Ni, and corners with 12 Ni (Ni–Se–Ni 129 to 131°). Through its 6 Se, Ni3 shares a face with 1 Ni, edges with 6 Ni, and corners with 3 Ni (Ni–Se–Ni 129°).", "The relaxed crystal is itself among the listed phases, one from OQMD."]}, "run_times": {"relaxation_and_ground_state": ["The learned potential PET-OMat, first guess at the structure, which DFT may not use (20 atoms): 8 s on 4 vCPUs (Intel Xeon).", "r²SCAN single point, 5 runs (20 atoms, spin-polarised): from 88 s (48 k-points) to 20 min (144 k-points, light settings) on 4 vCPUs (Intel Xeon), summing to 40 min.", "r²SCAN single point, 6 runs (20 atoms, 144 k-points, spin-polarised, light settings): 2.5 to 8.4 min each on 16 vCPUs, summing to 26 min.", "r²SCAN single point (20 atoms, 144 k-points, spin-polarised, light settings): 78 s on one H100 GPU.", "r²SCAN relaxation (20 atoms, 144 k-points, spin-polarised, 6 steps): 5 s on one H100 GPU.", "r²SCAN single point, 28 runs: from 29 s (20 atoms, 144 k-points, light settings) to 6.7 min (40 atoms, 72 k-points, spin-polarised, light settings) on 4 vCPUs, summing to 60 min.", "r²SCAN single point, 11 runs (spin-polarised, light settings): from 19 s (20 atoms, 144 k-points) to 69 s (40 atoms, 72 k-points) on 16 vCPUs, summing to 7.3 min.", "r²SCAN single point, with its SCF unconverged, 5 runs (20 atoms, 144 k-points, spin-polarised, light settings): 6.5 to 24 min each on 4 vCPUs, summing to 76 min.", "r²SCAN single point with band energies (20 atoms, 320 k-points, bands at 88 k-points, spin-polarised): 3.5 min on 4 vCPUs (Intel Xeon 6975P-C).", "Together these used 21 vCPU-hours and 83 s of an H100."]}}